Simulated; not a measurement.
{"formula": "YFeCo3B", "space_group": "P6/mmm", "property": "surface energy and work function", "of": {"face": "(1 0 -1 1)", "terminations": ["Y, with Fe at 0.61 Å beneath it as cut", "Fe, with Co at 0.17 Å beneath it as cut"]}, "method": {"name": "r²SCAN on a slab", "program": "dft", "known_error": "In our r²SCAN tests on four faces of Fe and Ni, work functions were 0.25 to 1.0 eV too low, and Fe's mean surface energy matched measurement; other magnets' are untested."}, "notes": ["The slab was started in the crystal's magnetic order, and no other was tried at the face.", "The surface stress is rough: in our test on one face of a metal, it went from 0.8 to 1.9 N/m with the mesh and the thickness.", "The moments are sizes, for each element's outermost atoms, however deep those lie. Each is within a sphere whose radius is about 0.4 of its atom's shortest bond, so a change in that bond at the face changes the value by that alone.", "The slab's two sides differ, so its energy and stress are their means, and any pair of numbers is in the order of the terminations.", "The slab is bare and stoichiometric. A learned potential (PET-OMat) chose its cut and starting positions, from which r²SCAN relaxed it, with its middle held. A reconstruction may have been missed, and no other thickness was tried.", "The remaining notes are on the crystal's structure and ground state.", "r²SCAN puts the magnetic metals Cr, Fe and Co too low in energy beside many of their compounds, so one that has been made can seem unstable, most of all where that element is among its competing phases.", "r²SCAN can give a metal moments that are too large, or that the real one lacks, and can choose the wrong order."], "structure": {"cell": {"a": 5.061, "c": 6.804}, "sites": [["Y", "1a", 0, 0, 0], ["Y", "1b", 0, 0, 0.5], ["Fe", "2c", "1/3", "2/3", 0], ["Co", "6i", 0.5, 0, 0.2869], ["B", "2d", "1/3", "2/3", 0.5]], "relaxed_in": "r²SCAN", "starting_structure": "a calculated one from the Materials Project", "slab": {"atoms": 72, "thickness_A": 11.1, "surface_cell": {"a": 5.06, "b": 16.19, "gamma": 90.0}}}, "values": {"mean_surface_energy_J_per_m2": 2.21, "work_function_eV": [3.09, 4.21], "mean_tensile_surface_stress_averaged_over_directions_N_per_m": 1.0, "outer_atoms_move_out_from_slab_middle_A": [{"Y": -0.04}, {"Fe": -0.09}], "moment_within_spheres_of_topmost_atoms_μB": [{"Fe": 3.05, "Co": 1.68}, {"Fe": 3.04, "Co": 1.84}], "their_moment_within_spheres_in_the_crystal_μB": [{"Fe": 2.94, "Co": 1.41}, {"Fe": 2.94, "Co": 1.41}]}, "ground_state": {"method": "r²SCAN", "program": "dft", "energy_above_hull_meV_per_atom": 74, "magnetic_order": "antiferromagnetic"}, "notes_on_the_results": {"notes": ["The cut breaks 24.4 Y–Co (2.92 to 3.20 Å), 9.8 Co–Co (2.53 Å), 9.8 Fe–Co (2.44 Å), 7.3 Y–B (2.92 Å), 4.9 Co–B (2.06 Å), 4.9 Fe–Fe (2.92 Å), 4.9 Y–Fe (2.92 Å) and 2.4 Y–Y (3.40 Å) bonds per nm², for the two new faces together.", "Another cut of this face gives 2.2 J/m²."]}, "run_times": {"this_property": ["The learned potential PET-OMat, first guess at the structure, which DFT may not use (24 atoms): 11 s on 4 vCPUs (AMD EPYC).", "The learned potential PET-OMat, screening and relaxations of candidate slabs, 3 runs (at most 96 atoms): from 60 s (1 face) to 2.3 min (5 faces) on 16 vCPUs (AMD EPYC), summing to 4.4 min.", "r²SCAN relaxation in a fixed cell, 4 runs (spin-polarised, cell with vacuum): from 30 s (24 atoms, 64 k-points, 4 steps) to 8.2 min (72 atoms, 24 k-points, 6 steps) on 16 vCPUs (AMD EPYC), summing to 18 min.", "r²SCAN single point, 7 runs (spin-polarised): from 35 s (24 atoms, 605 k-points) to 9.4 min (72 atoms, 44 k-points, cell with vacuum) on 16 vCPUs (AMD EPYC), summing to 25 min.", "Together these used 13 vCPU-hours.", "These runs were for 4 cuts of its faces together."]}}